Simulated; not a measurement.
{"formula": "KSr2PuBr8", "space_group": "P2/m", "property": "band gap", "method": {"name": "HSE06, without phonons or spin–orbit coupling", "program": "dft", "known_error": "We have no test on such magnets, and in our tests on four magnetic dioxides of actinides HSE06 missed the measured gap by 0.3 eV on average."}, "notes": ["The least direct gap is taken within one spin.", "Spin–orbit coupling, which is left out, splits a partly filled f shell, and may change this gap markedly.", "Coordinates of k are in the reciprocal axes of the conventional cell.", "The remaining notes are on the crystal's structure and ground state.", "A partly filled 5f shell has several states in r²SCAN, and a calculation can end in one that is up to 0.1 eV per atom above the lowest, with another gap and another ranking of the magnetic orders.", "r²SCAN puts the filled 5f levels of plutonium too high and the empty ones too low, so the real gap may be much wider than r²SCAN's, as it was by 1.5 to 2 eV in our tests of three dioxides.", "r²SCAN+rVV10 can choose the wrong magnetic order, or give one to a crystal that really has none."], "caution": "The crystal's structure or ground state is in some doubt; see the notes after the results.", "structure": {"cell": {"a": 6.782, "b": 9.324, "c": 7.016, "beta": 90.1}, "sites": [["K", "1a", 0, 0, 0], ["Sr", "2l", 0.5, 0.2457, 0.5], ["Pu", "1b", 0, 0.5, 0], ["Br", "2m", 0.2542, 0, 0.3687], ["Br", "2n", 0.2453, 0.5, 0.3426], ["Br", "4o", 0.2464, 0.2757, 0.8557]], "relaxed_in": "r²SCAN+rVV10", "starting_structure": "a calculated one from the Alexandria database"}, "values": {"band_gap_eV": 3.45, "gap_type": "indirect, but nearly direct", "valence_top_at": "Γ", "conduction_bottom_at": "zone-boundary point k = (0.5, 0, 0)", "least_direct_gap_eV": 3.48, "least_direct_gap_at": "Γ", "band_gap_with_spin_orbit_eV": null}, "ground_state": {"method": "r²SCAN+rVV10", "program": "dft", "energy_above_hull_meV_per_atom": 74, "band_gap_eV": 1.12, "band_gap_with_spin_orbit_eV": 0.97, "magnetic_order": "ferromagnetic", "kind_of_order_is_decided_in_this_method": false}, "notes_on_the_results": {"notes": ["Both edges belong to the majority spin.", "HSE06 with spin–orbit coupling isn't set up here for magnets. The change that the coupling makes in r²SCAN+rVV10 would leave a gap of 3.30 eV, but what it does to this partly filled shell there needn't hold in HSE06.", "The remaining notes are on the crystal's structure and ground state.", "The ground state's moments on plutonium are the spins alone, without the orbital moments that spin–orbit coupling brings. The real moments on plutonium, and their order, may be quite different, or they may vanish.", "The magnetic order is undecided, since the lowest states are too close to rank with confidence."]}, "run_times": {"this_property": ["HSE06 single point with band energies (12 atoms, 3×3×3 k-mesh, bands at 7 k-points, spin-polarised): 4.0 min on 16 vCPUs (AMD EPYC).", "HSE06 single point with band energies (12 atoms, 3×3×3 k-mesh, bands at 7 k-points, spin-polarised): 13 min on 32 vCPUs (Intel Xeon).", "PBEsol+U single point, 2 runs (12 atoms, 8 k-points, spin-polarised): 19 to 32 s each on 4 vCPUs (Intel Xeon).", "PBEsol+U search for the lowest filling of the orbitals (12 atoms, 8 k-points, spin-polarised, light settings): 2.2 min on 4 vCPUs (Intel Xeon).", "Together these used 8.4 vCPU-hours."]}}